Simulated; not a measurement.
{"formula": "C8H8HgN4S2", "space_group": "Fdd2", "property": "band gap", "method": {"name": "HSE06, without phonons or spin–orbit coupling, but for the values that name the coupling", "program": "dft", "known_error": "In our tests on 150 semiconductors to which it gave 1 to 4 eV, HSE06 missed the measured gap by 0.3 eV on average, and was up to about 1 eV too narrow in ionic ones."}, "notes": ["HSE06's band edges were sought on its k-mesh, at points where the ground state's bands lie at or near their edges, and where its own levels pointed to a narrower gap. So a place that symmetry doesn't fix is usually taken from those bands, and is only rough.", "The change that spin–orbit coupling makes to the gap is from HSE06 made self-consistent with it.", "Coordinates of k are in the reciprocal axes of the conventional cell."], "values": {"band_gap_eV": 3.85, "gap_type": "indirect", "valence_top_at": "zone-boundary point k = (1, 1, 0)", "conduction_bottom_at": "near k = (0.5, 0, 0)", "least_direct_gap_eV": 3.94, "least_direct_gap_at": "near k = (0.58, 0.17, 0)", "band_gap_with_spin_orbit_eV": 3.83, "least_direct_gap_with_spin_orbit_eV": 3.91}, "structure": {"cell": {"a": 12.653, "b": 21.055, "c": 8.245}, "sites": [["Hg", "8a", 0, 0, -0.0009], ["C", "16b", 0.0394, 0.0492, 0.5753], ["C", "16b", 0.041, 0.048, 0.4061], ["C", "16b", 0.049, 0.1738, 0.132], ["C", "16b", 0.0802, 0.1049, 0.6666], ["N", "8a", 0, 0, 0.3223], ["N", "8a", 0, 0, 0.6584], ["N", "16b", 0.0368, 0.128, 0.0544], ["H", "16b", 0.0198, 0.1229, 0.7491], ["H", "16b", 0.0752, 0.0868, 0.338], ["H", "16b", 0.1039, 0.1427, 0.5842], ["H", "16b", 0.1022, 0.341, 0.9913], ["S", "16b", 0.058, 0.2381, 0.2468]], "relaxed_in": "r²SCAN+rVV10", "starting_structure": "a measured one from the Crystallography Open Database"}, "ground_state": {"method": "r²SCAN+rVV10", "program": "dft", "energy_above_hull_meV_per_atom": 250, "band_gap_eV": 2.83, "band_gap_with_spin_orbit_eV": 2.81, "magnetic_order": "none"}, "run_times": {"this_property": ["HSE06 single point with band energies, 2 runs (46 atoms): 28 s (9 k-points, bands at 3 k-points) and 1.9 min (3×3×3 k-mesh, bands at 6 k-points) on 16 vCPUs.", "HSE06+SOC single point with band energies (46 atoms, 9 k-points, bands at 3 k-points): 3.4 min on 32 vCPUs (Intel Xeon).", "Together these used 2.4 vCPU-hours."]}}